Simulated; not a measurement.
{"formula": "CsCu2ICl2", "space_group": "P2_1/m", "property": "orbital make-up of the electronic states", "method": {"name": "r²SCAN+rVV10, with Löwdin's projections of the states", "program": "our DFT code", "known_error": "In our tests on 61 crystals, our DFT code and VASP agreed within 0.05 eV on a centre and 1 point on a share nine times in ten, but another choice of orbitals often changes a share by 10 to 60% of itself, and typically moves a centre by 0.1 eV, or by 0.3 for an early metal's d and 0.7 for a metal's p."}, "notes": ["Our DFT code projects the states on free atoms' orbitals, made orthogonal by Löwdin's method, and our own script averages over energy, so counts and shares are approximate.", "A shell's centre is the mean energy of the middle 80% of its filled states, over all its element's atoms, and its marks are the means around their 10% and 90% points. Its count includes its share of the bonds, so a formally empty shell has one too.", "Energies are from the valence-band top, and states are counted down to −12 eV, or −17 for Cs 5p, I 5p and Cl 3p. A shell may have gaps between its marks, so its centre is a mean and needn't be a level. Weight in a distant band can pull a mark far out, and the centre too.", "The shares of the highest filled and the lowest empty state are means over any states that are degenerate with them. Those within 0.3 eV can differ, since a flatter band nearby can outweigh that state.", "The empty d shell of Cs isn't projected on, so the other atoms' shares take in part of that weight.", "These states are calculated without spin–orbit coupling, which would split Cs 5p and I 5p.", "The remaining notes are on the crystal's structure and ground state.", "r²SCAN+rVV10 puts Cu's and Ag's filled d levels too high, so such a compound's gap is typically 1 to 2 eV too narrow, and can close."], "caution": "Some of these results are doubtful; see the notes after them.", "structure": {"cell": {"a": 7.481, "b": 5.538, "c": 8.487, "beta": 110.19}, "sites": [["Cs", "2e", 0.1654, 0.25, 0.3586], ["Cu", "4f", 0.3878, 0.5088, 0.8501], ["I", "2e", 0.7015, 0.25, 0.9151], ["Cl", "2e", 0.1226, 0.25, 0.7494], ["Cl", "2e", 0.6393, 0.25, 0.3839]], "relaxed_in": "r²SCAN+rVV10", "starting_structure": "a calculated one from the Materials Project"}, "values": {"filled_shells": {"Cs 5p": {"electrons_per_atom": 6.0, "centre_eV": -8.07, "lower_mark_eV": -8.2, "upper_mark_eV": -7.6}, "Cu 3d": {"electrons_per_atom": 9.8, "centre_eV": -1.21, "lower_mark_eV": -3.3, "upper_mark_eV": -0.3}, "I 5p": {"electrons_per_atom": 5.4, "centre_eV": -3.43, "lower_mark_eV": -5.2, "upper_mark_eV": -0.4}, "Cl 3p": {"electrons_per_atom": 5.7, "centre_eV": -3.56, "lower_mark_eV": -4.9, "upper_mark_eV": -1.1}}, "shares_within_0.3_eV_of_the_valence_band_top_percent": {"Cu 3d": 70, "Cl 3p": 15, "I 5p": 13, "the rest": 2}, "shares_within_0.3_eV_of_the_conduction_band_bottom_percent": {"I 5p": 15, "Cl 3p": 4, "Cu 3d": 3, "the rest": 79}, "shares_of_the_highest_filled_state_percent": {"Cu 3d": 60, "I 5p": 31, "Cl 3p": 8, "the rest": 2}, "shares_of_the_lowest_empty_state_percent": {"I 5p": 13, "Cu 3d": 3, "Cl 3p": 2, "the rest": 82}}, "ground_state": {"method": "r²SCAN+rVV10", "program": "our DFT code", "energy_above_hull_meV_per_atom": 0, "magnetic_order": "none"}, "notes_on_the_results": {"notes": ["The highest energy at which Cs 5p holds most of the states is −7.93 eV, and the next band begins 2.10 eV above that.", "The rest of the states lies in shells that aren't named, such as most elements' outer s, or in no orbital, as between the atoms. At the conduction-band bottom it is so large that the named shells are a poor description. Most metals' empty p shells aren't projected on, so their neighbours' counts and shares take in part of that weight."]}, "run_times": {"this_property": ["Our DFT code, r²SCAN+rVV10 single point with density of states (12 atoms, 80 k-points, 560-point k-mesh for the density of states): 37 s on 16 vCPUs (AMD EPYC)."]}}